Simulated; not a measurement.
{"formula": "Fr2KGa3F12", "space_group": "R-3m", "property": "spin–orbit splittings at the band edges", "method": {"name": "r²SCAN with spin–orbit coupling", "program": "dft", "known_error": "In our tests on 11 semiconductors with no atom heavier than tellurium, r²SCAN's split-off energies were typically 5% under the measured ones (in Carrier and Wei, arXiv:cond-mat/0403409), while its gaps are usually too narrow, and its spin splittings have had only one test against measurement (Sakano et al., arXiv:1205.3005)."}, "notes": ["The bands, and so the gap, were made self-consistent with spin–orbit coupling, with no atom moved.", "The crystal has an inversion, which with time reversal keeps every level twofold, so no band's spins are split.", "Coordinates of k are in the reciprocal axes of the conventional cell.", "The remaining notes are on the crystal's structure and ground state.", "Nearly all the compounds of Fr from which the hull is built are copies of like elements' compounds, so a missing competing phase is likelier than usual.", "The gap of a halide in r²SCAN is typically 25 to 35% too narrow, by our tests."], "values": {"r²SCAN_gap_without_the_coupling_eV": 6.47, "r²SCAN_gap_with_the_coupling_eV": 6.41, "valence_top_at": "near k = (0, 0, 0.81)", "conduction_bottom_at": "Γ", "valence_spin_splitting_meV": 0, "valence_spin_splitting_coefficient_α_eV_Å": 0, "conduction_spin_splitting_meV": 0, "conduction_spin_splitting_coefficient_α_eV_Å": 0}, "structure": {"cell": {"a": 7.4, "c": 18.91}, "sites": [["Fr", "6c", 0, 0, 0.3848], ["K", "3a", 0, 0, 0], ["Ga", "9d", 0.5, 0, 0.5], ["F", "18h", 0.1262, 0.8738, 0.1596], ["F", "18h", 0.156, 0.844, 0.737]], "relaxed_in": "r²SCAN", "starting_structure": "a guess, made by putting other elements into another crystal's structure, with its cell estimated from like compounds, by learned potentials and a fit to DFT's volumes"}, "ground_state": {"method": "r²SCAN", "program": "dft", "energy_above_hull_meV_per_atom": 0, "magnetic_order": "none"}, "notes_on_the_results": {"notes": ["Without the coupling, neither edge is a threefold level that lies clear of the other bands, so no split-off energy is given."]}, "run_times": {"this_property": ["r²SCAN+SOC single point with band energies (18 atoms, 3×3×3 k-mesh, with a search for the band edges over many further k-points): 3.9 min on 16 vCPUs (Intel Xeon)."]}}